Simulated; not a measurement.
{"formula": "Cs2H2Po", "space_group": "C2/c", "property": "refractive index and optical absorption", "method": {"name": "r²SCAN+rVV10 by independent particles, moved to HSE06's gap, without excitons, local fields, phonons or spin–orbit coupling", "program": "dft", "known_error": "In our tests on 54 crystals with direct gaps over 1.2 eV, it missed the refractive index measured below the gap by 3% on average, while Abbe numbers were about a quarter too high, and absorption near the edge was often only half the measured."}, "notes": ["If p, d or f levels of Po form a band edge, spin–orbit coupling mixes them, which can brighten a weak or forbidden transition, though not one that parity forbids.", "The onsets share the error of HSE06's gap. We have no test against measurement on compounds of Po or At, and in our tests on 56 of Tl, Pb or Bi, HSE06 without spin–orbit coupling missed the measured gap by 0.5 eV on average, and was usually too wide.", "Coordinates of k are in the reciprocal axes of the conventional cell.", "The remaining notes are on the crystal's structure and ground state.", "Nearly all the compounds of Po from which the hull is built are copies of like elements' compounds, so a missing competing phase is likelier than usual.", "Without spin–orbit coupling, the gap in r²SCAN+rVV10 of a compound of Pb, Bi or Po can be far wider than the real one, as it is in PbTe and Bi₂Te₃.", "With spin–orbit coupling a gap in r²SCAN+rVV10 is usually too narrow, so it needn't be nearer the real one than the gap without."], "caution": "Some of these results are doubtful; see the notes after them.", "structure": {"cell": {"a": 11.221, "b": 6.332, "c": 10.931, "beta": 110.85}, "sites": [["Cs", "8f", 0.1283, 0.2283, 0.1293], ["H", "8f", 0.2248, 0.2913, 0.4859], ["Po", "4e", 0, 0.7242, 0.25]], "relaxed_in": "r²SCAN+rVV10", "starting_structure": "a guess, made by putting other elements into another crystal's structure, with its cell estimated from like compounds, by learned potentials and a fit to DFT's volumes"}, "values": {"refractive_index_at_long_wavelengths": 2.0, "electronic_permittivity": 3.98, "refractive_index_at_589_nm": 2.14, "refractive_index_at_589_nm_by_polarisation": {"at 23° from c": 2.11, "along b": 2.14, "at 44° from a": 2.15}, "birefringence_at_long_wavelengths": 0.024, "birefringence_at_589_nm": 0.033, "abbe_number": 9.0, "onset_of_direct_absorption_at_1_per_μm_eV": 3.48, "onset_above_band_gap_eV": 0.28, "onset_of_direct_absorption_at_10_per_μm_eV": 3.66, "direct_absorption_at_589_nm_per_μm": 0, "efficiency_of_an_ideal_solar_cell_0.5_μm_thick_by_direct_absorption_percent": 1.3}, "ground_state": {"method": "r²SCAN+rVV10", "program": "dft", "energy_above_hull_meV_per_atom": 0, "magnetic_order": "none"}, "notes_on_the_results": {"notes": ["Every transition is moved up by 0.39 eV, which makes the least direct gap 3.41 eV, as in HSE06. The band gap in HSE06 is 3.20 eV, and without phonons nothing is absorbed between the two.", "The transition across r²SCAN+rVV10's least direct gap, at a point near k = (0.35, 0.2, 0.05), is forbidden or nearly so: its Kane energy 2|p|²/m is under 0.01 eV. The first transition at that point whose mean Kane energy is 1 eV or more lies 0.34 eV higher.", "The polarisations' onsets lie close together: their spread, from where one reaches 1 per μm to where all do, is 0.05 eV.", "Up to 10 eV, the mean ε₂, smoothed by 0.1 eV, has peaks of 8.3 at 4.4 eV and 4.8 at 6.4 eV.", "Sunlight (AM1.5G) offers 1.1 mA/cm² above the band gap of 3.20 eV, of which a film 500 nm thick on a mirror, with no reflection at its front, absorbs 0.5 by direct transitions. With only the radiative loss of a perfect absorber with that gap, a film's efficiency would be 1.3%.", "Spin–orbit coupling, which is left out, narrows the least direct gap by 0.52 eV, and may move the onsets by as much. A solar cell's efficiency could be far from this one."]}, "run_times": {"this_property": ["HSE06 single point with band energies (10 atoms, 30 k-points, bands at 8 k-points): 18 s on 16 vCPUs (AMD EPYC).", "r²SCAN+rVV10 single point with independent-particle optics, 2 runs (10 atoms, 64 k-points): 45 s (1 k-point for the optics, 25 empty bands) and 16 min (62 empty bands, k·p interpolation between the k-points) on 4 vCPUs (Intel Xeon).", "Together these used 70 vCPU-minutes."]}}